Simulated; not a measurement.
{"formula": "Fe(NH3)2PO4", "space_group": "Pnma", "property": "band gap and magnetic moments under pressure", "method": {"name": "r²SCAN+U (U = 2.5 eV on Fe), from cells of slightly less and more volume with the shape and atoms relaxed, at 0 K", "program": "dft", "known_error": "In our tests of r²SCAN on nine mostly stiff crystals without moments, the gap's dE/d ln V was on average 1.0 eV from the measured one and its dE/dP 7 meV per GPa, though a soft crystal's error per GPa can be many times that, and those tests say nothing of a magnet's slopes."}, "notes": ["The remaining notes are on the crystal's structure and ground state.", "In our tests on oxides, the gap in r²SCAN with a U missed measured ones by 0.5 eV on average, and was about as often too wide as too narrow.", "r²SCAN+U can choose the wrong magnetic order, or give one to a crystal that really has none."], "caution": "Some of these results are doubtful; see the notes after them.", "structure": {"cell": {"a": 10.237, "b": 6.389, "c": 7.533}, "sites": [["Fe", "4c", 0.1561, 0.25, 0.0917], ["P", "4c", 0.3395, 0.25, 0.4597], ["O", "4c", 0.2173, 0.25, 0.3414], ["O", "4c", 0.4638, 0.25, 0.3425], ["O", "8d", 0.1619, 0.5592, 0.0842], ["N", "4c", 0.0993, 0.25, 0.814], ["N", "4c", 0.3517, 0.25, 0.9853], ["H", "4c", 0.1763, 0.25, 0.729], ["H", "4c", 0.4172, 0.25, 0.0875], ["H", "8d", 0.0437, 0.1211, 0.7908], ["H", "8d", 0.1353, 0.6212, 0.4081]], "relaxed_in": "r²SCAN+U (U = 2.5 eV on Fe)", "starting_structure": "a calculated one from the Materials Project"}, "values": {"gap_slope_with_pressure_meV_per_GPa": null, "gap_slope_with_log_volume_eV": null, "least_direct_gap_slope_with_log_volume_eV": null, "log_moment_slope_with_log_volume": null, "hydrostatic_bulk_modulus_GPa": null}, "ground_state": {"method": "r²SCAN+U", "program": "dft", "energy_above_hull_meV_per_atom": 0, "band_gap_eV": 3.03, "magnetic_order": "antiferromagnetic"}, "notes_on_the_results": {"notes": ["The atoms move on by up to 0.42 Å once they are relaxed more tightly, even with no strain, so the numbers that follow may be far off, and don't count as results. With 2% less and more volume (steps of 0.02 in ln V), and the shape and atoms relaxed, in the same magnetic order, the pressure changes by +1.02 and −0.94 GPa, which is a bulk modulus of 48.9 GPa. Each 1% of volume changes a by 0.49%, b by 0.14% and c by 0.37%. The r²SCAN+U gap changes by +21 meV when squeezed and by −26 meV when stretched, so dE/d ln V is −1.17 eV and dE/dP is 24.0 meV per GPa. The gap stays direct, so the least direct gap has nearly the same slope. The integral of the spin density's size, which is 0.35 μB per atom, changes by −0.02% when squeezed and by +0.02% when stretched, so d ln m/d ln V is 0.01.", "Its elastic constants didn't settle whether the structure is mechanically stable, and these results are for it with its symmetry kept."]}, "run_times": {"this_property": ["r²SCAN+U relaxation in a fixed cell, 9 runs (112 atoms, 54 k-points, spin-polarised): from 2.3 min (4 steps) to 5.9 min (12 steps) on 16 vCPUs (AMD EPYC), summing to 36 min.", "r²SCAN+U single point with band energies, 3 runs (112 atoms, 54 k-points, spin-polarised): from 89 s (bands at 22 k-points) to 2.0 min (bands at 34 k-points) on 16 vCPUs (AMD EPYC), summing to 5.0 min.", "Together these used 11 vCPU-hours."]}}